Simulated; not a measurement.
{"formula": "Be2Ge2AsP3", "space_group": "C2", "property": "point defect", "of": {"defect": "P vacancy", "site": ["P", "2b", 0, 0.7838, 0.5]}, "method": {"name": "DD-RSH-CAM supercell at one k-point, with the atoms held where r²SCAN left them after a search in PBEsol, and corrected for its size", "program": "VASP 6.6.1, with our DFT code for the band gap and the permittivities, and pydefect 0.10.1 for the correction", "known_error": "Seven anion vacancies' levels were 0.2 eV from measured ones on average."}, "structure": {"cell": {"a": 11.739, "b": 5.235, "c": 5.241, "beta": 116.47}, "sites": [["Be", "4c", 0.1283, 0, 0.87], ["Ge", "4c", 0.1265, 0.513, 0.3815], ["As", "2a", 0, 0.2265, 0], ["P", "2b", 0, 0.7838, 0.5], ["P", "4c", 0.2499, 0.2571, 0.7739]], "relaxed_in": "r²SCAN", "starting_structure": "a calculated one from the Open Quantum Materials Database"}, "values": {"host_band_gap_eV": 1.52, "stable_charges": [1, 0, -1], "transition_levels": [{"charges": "+1/0", "above_valence_band_eV": 0.68, "below_conduction_band_eV": 0.84}, {"charges": "0/-1", "above_valence_band_eV": 1.05, "below_conduction_band_eV": 0.47}]}, "ground_state": {"method": "r²SCAN", "program": "our DFT code", "energy_above_hull_meV_per_atom": 4, "magnetic_order": "none"}, "notes_on_the_results": {"notes": ["Charges from +3 to −1 were calculated, in a supercell of 48 atoms whose images lie 9.8 Å apart. There, at one mean-value k-point, away from Γ, VASP relaxed 13 defect structures with PBEsol, and then, with r²SCAN, the best at each charge that the defect held. A relaxation stops, often at its first step in the second functional, once it is predicted to gain under 4 meV more in the first or 8 meV in the second, and that gain is counted. One that runs out of steps may have up to 50 meV left. The size correction (after Kumagai and Oba) uses a static permittivity of 11.0 to 11.3 by axis. Of two sites it is on the one that is lowest at a charge of +3, by 0.03 eV in PBEsol. Its other charges were started only there, and on another site its levels may differ.", "VASP then ran DD-RSH-CAM on three of the defect's structures and on the perfect cell, with the atoms held. Those are the states that were stable in r²SCAN or might become so, and the hybrid hasn't tested any other charge. The valence-band top is the perfect cell's highest level, moved by r²SCAN's step from its k-point to the true top, and the gap of 1.5 eV is DD-RSH-CAM's by our DFT code. DD-RSH-CAM's share of exact exchange falls from 100% at short range to 10% at long range, which is the inverse of the crystal's electronic permittivity, and is half way between at 0.4 Å.", "As the Fermi level rises through the gap, the defect's charge goes from +1 to 0, then −1. (+1/0) lies 0.68 eV above the valence-band top and 0.84 eV below the conduction-band bottom. (0/−1) lies 1.05 eV above the valence-band top and 0.47 eV below the conduction-band bottom.", "Counting from the valence-band top, the study from r²SCAN's energies, in HSE06's gap of 1.5 eV, has (+1/0) at 0.65 eV; (0/−1) at 1.03 eV. That puts (+1/0) 0.83 eV and (0/−1) 0.45 eV below HSE06's conduction-band bottom.", "At a charge of +1, its 2 nearest Be (at first 2.17 Å away) move about 0.3 Å outwards, and its 2 nearest Ge (at first 2.33 Å away) move about 0.25 Å inwards. At a charge of 0, with one unpaired electron and 61% of the atoms' spin on two Ge and two P, its 2 nearest Be (at first 2.17 Å away) move about 0.25 Å outwards, and its 2 nearest Ge (at first 2.33 Å away) move about 0.3 Å inwards. At a charge of −1, its 2 nearest Be (at first 2.17 Å away) move about 0.15 Å outwards, and its 2 nearest Ge (at first 2.33 Å away) move about 0.35 Å inwards.", "The remaining notes are on the crystal's structure and ground state.", "At its size, the gap in r²SCAN is typically 20 to 40% too narrow, by our tests, and can be under half the real one."]}, "run_times": {"this_property": ["Our DFT code, r²SCAN DFPT permittivity and Born charges with their ground state (8 atoms, 147 k-points, 9×9×9 k-mesh for the density and further k-points of its own for the field's response): 2.5 min on 4 vCPUs (AMD EPYC 9R45).", "Our DFT code, RPA@r²SCAN dielectric matrix at one q-point with its ground state (8 atoms, 6 k-points, 1,294 empty bands, 150 eV screening cutoff): 21 s on 16 vCPUs (AMD EPYC).", "Our DFT code, DD-RSH-CAM single point (8 atoms, 5×5×5 k-mesh): 56 s on 16 vCPUs (AMD EPYC).", "Our DFT code, DD-RSH-CAM's screened stand-in single point with band energies (8 atoms, 5×5×5 k-mesh, bands at 3 k-points): 93 s on 16 vCPUs (AMD EPYC).", "Our DFT code, r²SCAN single point, 2 runs (8 atoms): 6 s (72 k-points) and 11 s (245 k-points) on 4 vCPUs (AMD EPYC).", "Our DFT code, HSE06 single point with band energies (8 atoms, 5×5×5 k-mesh, bands at 3 k-points): 60 s on 16 vCPUs (AMD EPYC).", "Our DFT code, r²SCAN single point with band energies (8 atoms, 128 k-points, bands at 4 k-points): 6 s on 4 vCPUs (AMD EPYC 9R45).", "Our DFT code, r²SCAN DFPT Γ-point phonons, permittivity and Born charges with their ground state (8 atoms, 147 k-points, 9×9×9 k-mesh for the density and further k-points of its own for the field's response): 51 s on 16 vCPUs (AMD EPYC).", "pydefect, finite-size charge corrections, 14 runs: 2 to 3 s each on 4 vCPUs, summing to 30 s.", "Its runs, timed or not, include those on the perfect crystal, and the semilocal search for the defect's structures."]}}